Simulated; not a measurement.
{"formula": "YPd7As2", "space_group": "I4/mmm", "property": "relaxed structure and formation energy", "method": {"name": "r²SCAN", "program": "dft", "known_error": "On compounds other than oxides and halides in our tests, it missed measured formation enthalpies by 0.06 eV per atom and volumes by 1.6% on average. Its competing phases and elements may have used any of our builds. Put on one zero, their energies agreed within 0.13 meV per atom in nine of ten, but about one magnetic run in fifty ended in another state."}, "notes": ["A learned potential took the relaxation's first steps, and DFT finished it. No distortion of lower symmetry was looked for, except any that an order of spins or orbitals brings, so the crystal may be unstable against one.", "The hull is built from a list of measured and predicted phases of these elements, in the same method. Most of those were relaxed by a learned potential and then loosely by DFT, which in a few left the potential's cell as it was.", "In our tests the cohesive energies of 22 transition metals missed by 0.4 eV per atom on average, and a compound carries its elements' errors in proportion.", "The states at the Fermi level are averaged over about 0.1 eV.", "A label such as Pd1 counts that element's sites, in the structure's order.", "The formation energy is relative to hcp Y (ferromagnetic in r²SCAN, unlike the real metal; the moments lower that metal by about 40 meV per Y atom), fcc Pd (ferromagnetic in r²SCAN, unlike the real metal; the moments lower that metal by about 10 meV per Pd atom) and black As (not its usual form).", "Our list of phases has no other structure of this formula, so none was compared."], "values": {"formation_energy_eV_per_atom": -0.604, "energy_above_hull_meV_per_atom": 23, "cohesive_energy_eV_per_atom": 4.46, "band_gap_eV": 0.0, "states_at_fermi_level_per_eV_per_atom": 0.46, "unenhanced_sommerfeld_coefficient_mJ_per_K2_per_mol_of_atoms": 1.08, "density_g_per_cm3": 9.64, "volume_Å3_per_atom": 16.94, "magnetic_order": "none", "dimensions_of_bonding": 3, "is_polar": false, "nearest_neighbours_Å": {"Pd–As": 2.49, "Y–Pd": 2.9}, "neighbours": {"Y": "12 Pd (4 at 2.90 and 8 at 2.93 Å) [cuboctahedron]", "Pd1": "4 Y at 2.90 Å and 8 Pd at 2.93 Å [cuboctahedron]", "Pd2": "4 As at 2.56 Å and 6 Pd (4 at 2.90 and 2 at 2.94 Å) [PdAs₄ tetrahedron]", "Pd3": "2 As at 2.49 Å (111° apart), 7 Pd (4 at 2.90, 2 at 2.93 and 1 at 2.94 Å) and 2 Y at 2.93 Å", "As": "8 Pd (4 at 2.49 and 4 at 2.56 Å) [AsPd₈ cube]"}, "lowest_mixture_of_other_formulas": [{"formula": "YPd5As", "space_group": "P4/mmm", "share_of_atoms": 0.509, "formation_energy_eV_per_atom": -0.723, "structure_is_from": "Alexandria"}, {"formula": "Pd3As", "space_group": "I-4", "share_of_atoms": 0.364, "formation_energy_eV_per_atom": -0.368, "structure_is_from": "the Materials Project"}, {"formula": "Y3Pd7As4", "space_group": "C2/m", "share_of_atoms": 0.127, "formation_energy_eV_per_atom": -0.984, "structure_is_from": "Alexandria"}], "energy_above_that_mixture_meV_per_atom": 23}, "structure": {"cell": {"a": 4.102, "c": 20.137}, "sites": [["Y", "2a", 0, 0, 0], ["Pd", "2b", 0, 0, 0.5], ["Pd", "4d", 0, 0.5, 0.25], ["Pd", "8g", 0, 0.5, 0.1039], ["As", "4e", 0, 0, 0.326]], "relaxed_in": "r²SCAN", "before_relaxation": {"source": "a calculated one from the Alexandria database", "space_group": "I4/mmm", "cell": {"a": 4.135, "c": 20.344}, "sites": [["Y", "2a", 0, 0, 0], ["Pd", "2b", 0, 0, 0.5], ["Pd", "4d", 0, 0.5, 0.25], ["Pd", "8g", 0, 0.5, 0.1038], ["As", "4e", 0, 0, 0.3258]]}}, "notes_on_the_results": {"notes": ["Through its 4 As, Pd2 shares edges with 6 Pd, and corners with 16 Pd (Pd–As–Pd 107 to 178°). Through its 2 As, Pd3 shares an edge with 1 Pd, and corners with 12 Pd (Pd–As–Pd 71 to 178°). That count leaves out Y.", "The relaxed crystal is itself among the listed phases, one from Alexandria.", "No lower state came from starting with parallel or opposed spins."]}, "run_times": {"relaxation_and_ground_state": ["The learned potential PET-MAD, first guess at the structure, which DFT may not use (10 atoms): 9 s on 4 vCPUs (Intel Xeon).", "r²SCAN single point, 9 runs: from 7 s (10 atoms, 200 k-points, light settings) to 36 s (20 atoms, 100 k-points, spin-polarised, light settings) on 4 vCPUs (AMD EPYC), summing to 2.4 min.", "r²SCAN single point, 2 runs (20 atoms, 100 k-points, spin-polarised, light settings): 16 to 17 s each on 16 vCPUs (AMD EPYC).", "r²SCAN relaxation (10 atoms, 243 k-points, 7 steps): 12 s on 16 vCPUs (AMD EPYC).", "r²SCAN single point with band energies (10 atoms, 256 k-points, bands at 157 k-points): 10 s on 16 vCPUs (AMD EPYC).", "Together these used 25 vCPU-minutes."]}}